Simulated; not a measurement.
{"formula": "Hf6TiSb2", "space_group": "P-62m", "property": "Bader charges", "method": {"name": "r²SCAN, with Bader's analysis of the density", "program": "our DFT code", "known_error": "In our tests on over 100 crystals, our DFT code's and VASP's mean charges of an element differed by 0.01 e in the median, and by about 0.3 e at most, in perchlorates, where our DFT code's match a calculation with all the electrons."}, "notes": ["Sites are numbered by element in the order of the structure's list, and are given only where an element's atoms differ by 0.05 e or more.", "A Bader charge is not an oxidation state: in a salt it's usually smaller, and in an alloy it also counts how the atoms share the space.", "Our own script averages the atoms' charges, and gives any maximum of the density on a bond between two like atoms of a non-metal or metalloid to those atoms.", "Electrons between the atoms, as in an electride, count as an atom's unless the density has a maximum there.", "The values leave out spin–orbit coupling."], "values": {"mean_charges_e": {"Hf": 0.75, "Ti": -0.78, "Sb": -1.85}, "charges_of_unlike_sites_e": {"Hf1": 0.91, "Hf2": 0.59}, "mean_basin_volumes_Å3": {"Hf": 19.0, "Ti": 18.6, "Sb": 30.6}, "electrons_outside_the_atoms_per_formula_unit": 0.03}, "structure": {"cell": {"a": 7.623, "c": 3.861}, "sites": [["Hf", "3f", 0.3972, 0, 0], ["Hf", "3g", 0.7564, 0, 0.5], ["Ti", "1a", 0, 0, 0], ["Sb", "2d", "1/3", "2/3", 0.5]], "relaxed_in": "r²SCAN", "starting_structure": "a calculated one from the Alexandria database"}, "ground_state": {"method": "r²SCAN", "program": "our DFT code", "energy_above_hull_meV_per_atom": 42, "magnetic_order": "none"}, "notes_on_the_results": {"notes": ["The density has maxima away from the nuclei, whose 0.03 electrons per formula unit belong to no atom."]}, "run_times": {"this_property": ["Our DFT code, r²SCAN single point with Bader charges (9 atoms, 637 k-points): 2.9 min on 4 vCPUs (Intel Xeon)."]}}